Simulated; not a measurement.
{"formula": "Ag2Ga2GeO6", "space_group": "C2/m", "property": "Seebeck coefficient against doping and temperature", "of": {"carriers": "electrons"}, "method": {"name": "Boltzmann equation at a constant relaxation time, on HSE06's bands with spin–orbit coupling, as our own script fitted them to its levels and r²SCAN's", "program": "The DFT code and BoltzTraP2 26.3.1", "known_error": "In our only tests with gaps over 1 eV in r²SCAN, on three oxides and TiCoSb, whose gaps reach 2.2 eV, it fell short of all 14 measured coefficients, typically by a third."}, "notes": ["BoltzTraP2 interpolated the bands from 261 k-points that symmetry leaves distinct, and misses further points near the edges by about 1 meV.", "Each mass is that of one parabolic band with as many electrons and the same conductivity or Seebeck coefficient.", "The values without an axis are for grains of all orientations side by side. In so low a symmetry the axes are the conductivity's principal ones, which are found anew at each doping and temperature.", "While one sign of carrier conducts, the coefficient depends on how the relaxation time changes with energy, and not on its length. The second set of values has scattering in proportion to the density of states, which in doped crystals missed measurements by more, nearly always falling short, and sometimes had the wrong sign.", "The highest power factor is sought among the dopings of 10¹⁷ to 10²¹ per cm³ that give the coefficient the carriers' own sign, and leave the Fermi level within 0.5 eV of the gap.", "Doping only moves the Fermi level in the static crystal's bands, which is crude at 10²¹ per cm³. Phonon drag and polarons are left out, and whether the crystal can be so doped or so heated isn't calculated.", "The remaining notes are on the crystal's structure and ground state.", "r²SCAN puts Cu's and Ag's filled d levels too high, so such a compound's gap is typically 0.8 to 1.5 eV too narrow, and can close."], "caution": "Some of these results are doubtful; see the notes after them.", "structure": {"cell": {"a": 5.076, "b": 8.806, "c": 6.344, "beta": 101.43}, "sites": [["Ag", "4g", 0, 0.1659, 0], ["Ga", "4h", 0, 0.3377, 0.5], ["Ge", "2c", 0, 0, 0.5], ["O", "4i", 0.3538, 0, 0.6552], ["O", "8j", 0.1175, 0.1634, 0.3379]], "relaxed_in": "r²SCAN", "starting_structure": "a calculated one from the Alexandria database"}, "values": {"net_doping_per_cm3": [1e+18, 1e+19, 1e+20, 1e+21], "seebeck_coefficient_microvolt_per_K": {"300 K": [-378, -190, -57, null], "600 K": [-469, -274, -107, null], "900 K": [-523, -326, -147, null]}, "seebeck_coefficient_with_scattering_by_density_of_states_microvolt_per_K": {"300 K": [-328, -148, -35, null], "600 K": [-419, -227, -71, null], "900 K": [-471, -276, -104, null]}, "seebeck_coefficient_by_axis_microvolt_per_K": {"best conducting": {"300 K": [-379, -191, -58, null], "600 K": [-470, -276, -109, null], "900 K": [-525, -329, -150, null]}, "second": {"300 K": [-377, -189, -56, null], "600 K": [-467, -273, -106, null], "900 K": [-521, -324, -145, null]}, "third": {"300 K": [-377, -189, -56, null], "600 K": [-467, -273, -106, null], "900 K": [-521, -324, -145, null]}}, "conductivity_over_relaxation_time_1e18_per_ohm_m_s": {"300 K": [0.069, 0.69, 6.5, null], "600 K": [0.067, 0.67, 6.4, null], "900 K": [0.065, 0.65, 6.2, null]}, "conductivity_over_relaxation_time_by_axis_1e18_per_ohm_m_s": {"best conducting": {"300 K": [0.089, 0.88, 8.5, null], "600 K": [0.087, 0.86, 8.4, null], "900 K": [0.085, 0.85, 8.3, null]}, "second": {"300 K": [0.06, 0.59, 5.5, null], "600 K": [0.058, 0.57, 5.4, null], "900 K": [0.056, 0.55, 5.3, null]}, "third": {"300 K": [0.059, 0.58, 5.4, null], "600 K": [0.056, 0.56, 5.3, null], "900 K": [0.054, 0.54, 5.2, null]}}, "fermi_level_above_the_conduction_band_bottom_eV": {"300 K": [-0.05, 0.02, 0.18, null], "600 K": [-0.15, -0.02, 0.17, null], "900 K": [-0.28, -0.09, 0.15, null]}, "conductivity_mass_in_electron_masses": {"300 K": [0.41, 0.41, 0.43, null], "600 K": [0.42, 0.42, 0.44, null], "900 K": [0.43, 0.44, 0.45, null]}, "seebeck_mass_in_electron_masses": {"300 K": [0.41, 0.41, 0.42, null], "600 K": [0.41, 0.41, 0.42, null], "900 K": [0.42, 0.42, 0.43, null]}, "highest_power_factor_over_relaxation_time_1e10_W_per_m_K2_s": {"300 K": 2.7, "600 K": 7.5, "900 K": 14}, "doping_at_that_power_factor_per_cm3": {"300 K": 2e+19, "600 K": 7e+19, "900 K": 1e+20}, "seebeck_coefficient_at_that_power_factor_microvolt_per_K": {"300 K": -131, "600 K": -133, "900 K": -132}, "gap_of_these_bands_eV": 2.43}, "ground_state": {"method": "r²SCAN", "program": "dft", "energy_above_hull_meV_per_atom": 53, "magnetic_order": "none"}, "notes_on_the_results": {"notes": ["The bands are r²SCAN's, corrected by a fit to HSE06's own levels at 42 k-points. Near the edges the fit misses a point that is left out of it by about 1 meV, on average.", "The bands have a gap of 2.43 eV, against a gap of 1.43 eV in r²SCAN with spin–orbit coupling.", "Within 0.3 eV of their bottom, the conduction bands have minima at Γ (one valley).", "A null Seebeck coefficient at one doping is where the Fermi level would lie over 0.5 eV beyond the gap, which wasn't calculated."]}, "run_times": {"this_property": ["r²SCAN+SOC single point with band energies, 5 runs (11 atoms, 80 k-points): from 7 s (bands at 12 k-points) to 20 s (bands at 90 k-points) on 16 vCPUs, summing to 68 s.", "Gaussian-process model of a hybrid's correction to the bands, 3 runs: 2 s each on 4 vCPUs (AMD EPYC), summing to 6 s.", "HSE06+SOC single point with band energies, 2 runs (11 atoms, 30 k-points, light settings): 40 s (bands at 12 k-points) and 45 s (bands at 18 k-points) on 16 vCPUs (AMD EPYC).", "BoltzTraP2, band interpolation and Boltzmann transport (11 atoms, 3 bands, 261 irreducible k-points): 7 s on 4 vCPUs (AMD EPYC).", "BoltzTraP2, band interpolation and search for valleys (11 atoms, 3 bands, 261 irreducible k-points): 5 s on 4 vCPUs (AMD EPYC).", "Together these used 42 vCPU-minutes."]}}